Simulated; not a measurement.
{"formula": "FeRh12Pt3", "space_group": "P4/mmm", "property": "orbital make-up of the electronic states", "method": {"name": "r²SCAN, with Löwdin's projections of the states", "program": "our DFT code", "known_error": "In our tests on 61 crystals, our DFT code and VASP agreed within 0.05 eV on a centre and 1 point on a share nine times in ten, but another choice of orbitals often changes a share by 10 to 60% of itself, and typically moves a centre by 0.1 eV, or by 0.3 for an early metal's d and 0.7 for a metal's p."}, "notes": ["Our DFT code projects the states on free atoms' orbitals, made orthogonal by Löwdin's method, and our own script averages over energy, so counts and shares are approximate.", "A shell's centre is the mean energy of the middle 80% of its filled states, over all its element's atoms, and its marks are the means around their 10% and 90% points. Its count includes its share of the bonds, so a formally empty shell has one too.", "Energies are from the Fermi level, and states are counted down to −12 eV. A shell may have gaps between its marks, so its centre is a mean and needn't be a level. Weight in a distant band can pull a mark far out, and the centre too.", "Densities of states are of both spins, and are converged to about 5%, except beside narrow peaks and in dips. Those at the Fermi level are averaged over about 0.1 eV, so beside a steep edge they take in its tail.", "The rest of the states lies in shells that aren't named, such as most elements' outer s, or in no orbital, as between the atoms. Most metals' empty p shells aren't projected on, so their neighbours' counts and shares take in part of that weight.", "These states are calculated without spin–orbit coupling, which would split Pt 5d.", "The remaining notes are on the crystal's structure and ground state.", "r²SCAN puts the magnetic metals Cr, Fe and Co too low in energy beside many of their compounds, so one that has been made can seem unstable, most of all where that element is among its competing phases.", "r²SCAN can give a metal moments that are too large, or that the real one lacks, and can choose the wrong order."], "caution": "The crystal's structure or ground state is in some doubt; see the notes after the results.", "values": {"filled_shells": {"Fe 3d": {"electrons_per_atom": 6.4, "centre_eV": -3.58, "lower_mark_eV": -5.4, "upper_mark_eV": -1.0}, "Rh 4d": {"electrons_per_atom": 8.2, "centre_eV": -2.94, "lower_mark_eV": -5.6, "upper_mark_eV": -0.6}, "Pt 5d": {"electrons_per_atom": 8.8, "centre_eV": -4.08, "lower_mark_eV": -6.0, "upper_mark_eV": -1.2}}, "states_at_the_fermi_level_per_eV_per_atom": 1.33, "mean_states_per_eV_per_atom_in_ranges_from_the_fermi_level": {"−1.5 to 0 eV": 1.31, "−0.3 to 0 eV": 1.25, "0 to 0.3 eV": 1.41, "0 to 1.5 eV": 0.98}, "shares_at_the_fermi_level_percent": {"Rh 4d": 78, "Pt 5d": 15, "Fe 3d": 2, "the rest": 5}, "states_at_the_fermi_level_per_eV_per_atom_of_its_element": {"Fe 3d": 0.44, "Rh 4d": 1.38, "Pt 5d": 1.09}}, "structure": {"cell": {"a": 3.824, "c": 15.271}, "sites": [["Fe", "1a", 0, 0, 0], ["Rh", "1c", 0.5, 0.5, 0], ["Rh", "1d", 0.5, 0.5, 0.5], ["Rh", "2h", 0.5, 0.5, 0.2476], ["Rh", "4i", 0, 0.5, 0.1213], ["Rh", "4i", 0, 0.5, 0.3739], ["Pt", "1b", 0, 0, 0.5], ["Pt", "2g", 0, 0, 0.2494]], "relaxed_in": "r²SCAN", "starting_structure": "a calculated one from the Alexandria database"}, "ground_state": {"method": "r²SCAN", "program": "our DFT code", "energy_above_hull_meV_per_atom": 35, "magnetic_order": "ferromagnetic", "kind_of_order_is_decided_in_this_method": false}, "notes_on_the_results": {"notes": ["Within 1.5 eV of the Fermi level the density of states, per eV and atom and averaged over about 0.1 eV, is highest (1.49) at −1.20 eV. Within 1.5 eV of the Fermi level it is lowest (0.53) at the upper end of that range.", "The remaining notes are on the crystal's structure and ground state.", "The magnetic order is undecided, since the lowest states are too close to rank with confidence."]}, "run_times": {"this_property": ["Our DFT code, r²SCAN single point with density of states (16 atoms, 243 k-points, 1,445-point k-mesh for the density of states, spin-polarised): 1.7 min on 16 vCPUs (Intel Xeon)."]}}